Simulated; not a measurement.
{"series": "A free film of a compound in the phase non-polar orthorhombic (Pbcn) with (111) faces, 3 layers of cations thick, at its crystal's own lattice, bare", "what_changes": "the compound", "about": "These values are gathered from the members' own records, and the series may have further members that aren't given here. A pair of members is compared in the methods that have both. The methods disagree on it if two put it in opposite orders, each by more than any stated margin, and it's otherwise too close to tell if one is within that margin. Signs are counted likewise. A percentage is null where the mean size is within the margin. Agreement between methods doesn't show that they're right.", "quantities": [{"quantity": "the mean surface energy of its two faces, in J/m²", "methods_and_checks": ["Single points, in VASP unless another code is named, on r²SCAN+rVV10 structures that the learned potential PET-MAD searched, at 0 K with static nuclei. One-shot HSE06 is HSE06's energy and levels on r²SCAN+rVV10's orbitals, without self-consistency. r²SCAN+rVV10's bare surface energies, as means over Wulff shapes, against 17 measured on oxides, nearly all by calorimetry on powders: 28% off on average (our mark is 25%), and 7 are too large in size; the changes between them are 79% off (mark 50%), and 37 of 49 go the right way. This missed our marks. The measurements disagree too: monoclinic ZrO2 has 3.45 J/m² by its heat of solution (Radha et al., 2009), and 1.93 by that of adsorbing water (Drazin and Castro, 2015). r²SCAN+rVV10's shifts of the outer atoms, against 18 from diffraction on TiO2, Al2O3, MgO and ZnO: 64% off on average (our mark is 40%), and 12 are too large in size; 16 of 18 have the right sign. This missed our marks. A search with twice the effort, from another seed, found a lower form, by over 0.02 J/m², in 0 of 40 bare films that keep their phase. The largest gain was 0.00 J/m², or 0% of their mean surface energy. The records give the forms so found, but a film with no such start may have missed as much."], "members": [{"member": "HfO2", "note": "A film that we count as having left this phase is 0.16 J/m² lower in r²SCAN+rVV10. Any faces with which it leaves its phase are passed over, so its faces needn't be those that it has at other thicknesses.", "r²SCAN+rVV10": 1.69, "r²SCAN": 1.476, "PBEsol": 1.357, "LDA": 1.556, "one-shot HSE06": 1.346, "HSE06": 1.341}, {"member": "ZrO2", "note": "A film that we count as having left this phase is 0.32 J/m² lower in r²SCAN+rVV10. ZrO2's free Pbcn crystal isn't quite a minimum in r²SCAN+rVV10. Any faces with which it leaves its phase are passed over, so its faces needn't be those that it has at other thicknesses.", "r²SCAN+rVV10": 1.67, "r²SCAN": 1.454, "PBEsol": 1.361, "LDA": 1.598, "one-shot HSE06": 1.367, "HSE06": 1.364}, {"member": "Hf0.5Zr0.5O2", "note": "A film that we count as having left this phase is 0.16 J/m² lower in r²SCAN+rVV10. Any faces with which it leaves its phase are passed over, so its faces needn't be those that it has at other thicknesses.", "r²SCAN+rVV10": 1.596, "r²SCAN": 1.389, "PBEsol": 1.286, "LDA": 1.487, "one-shot HSE06": 1.278, "HSE06": 1.275}], "agreement": {"margin": 0.02, "all methods": {"on_each_member's_sign": {"agree": 3, "disagree": 0}, "on_each_pair's_order": {"agree": 2, "disagree": 1}}, "r²SCAN against r²SCAN+rVV10": {"on_each_member's_sign": {"agree": 3, "disagree": 0}, "on_each_pair's_order": {"agree": 2, "disagree": 0, "too_close_to_tell": 1}, "mean_difference": -0.212, "mean_absolute_difference_as_percent_of_the_mean_size": 12.9, "mean_absolute_difference_in_changes_between_members_as_percent_of_their_mean_size": 9.6}, "PBEsol against r²SCAN+rVV10": {"on_each_member's_sign": {"agree": 3, "disagree": 0}, "on_each_pair's_order": {"agree": 2, "disagree": 0, "too_close_to_tell": 1}, "mean_difference": -0.317, "mean_absolute_difference_as_percent_of_the_mean_size": 19.2, "mean_absolute_difference_in_changes_between_members_as_percent_of_their_mean_size": 25.5}, "LDA against r²SCAN+rVV10": {"on_each_member's_sign": {"agree": 3, "disagree": 0}, "on_each_pair's_order": {"agree": 2, "disagree": 0, "too_close_to_tell": 1}, "mean_difference": -0.105, "mean_absolute_difference_as_percent_of_the_mean_size": 6.4, "mean_absolute_difference_in_changes_between_members_as_percent_of_their_mean_size": 66.0}, "one-shot HSE06 against r²SCAN+rVV10": {"on_each_member's_sign": {"agree": 3, "disagree": 0}, "on_each_pair's_order": {"agree": 2, "disagree": 0, "too_close_to_tell": 1}, "mean_difference": -0.322, "mean_absolute_difference_as_percent_of_the_mean_size": 19.5, "mean_absolute_difference_in_changes_between_members_as_percent_of_their_mean_size": 43.6}, "HSE06 against r²SCAN+rVV10": {"on_each_member's_sign": {"agree": 3, "disagree": 0}, "on_each_pair's_order": {"agree": 2, "disagree": 0, "too_close_to_tell": 1}, "mean_difference": -0.325, "mean_absolute_difference_as_percent_of_the_mean_size": 19.7, "mean_absolute_difference_in_changes_between_members_as_percent_of_their_mean_size": 45.7}}}, {"quantity": "the film's energy over the compound's usual crystal, in meV per cation", "methods_and_checks": ["Single points, in VASP unless another code is named, on r²SCAN+rVV10 structures that the learned potential PET-MAD searched, at 0 K with static nuclei. One-shot HSE06 is HSE06's energy and levels on r²SCAN+rVV10's orbitals, without self-consistency. r²SCAN+rVV10's bare surface energies, as means over Wulff shapes, against 17 measured on oxides, nearly all by calorimetry on powders: 28% off on average (our mark is 25%), and 7 are too large in size; the changes between them are 79% off (mark 50%), and 37 of 49 go the right way. This missed our marks. The measurements disagree too: monoclinic ZrO2 has 3.45 J/m² by its heat of solution (Radha et al., 2009), and 1.93 by that of adsorbing water (Drazin and Castro, 2015). r²SCAN+rVV10's shifts of the outer atoms, against 18 from diffraction on TiO2, Al2O3, MgO and ZnO: 64% off on average (our mark is 40%), and 12 are too large in size; 16 of 18 have the right sign. This missed our marks. A search with twice the effort, from another seed, found a lower form, by over 0.02 J/m², in 0 of 40 bare films that keep their phase. The largest gain was 0.00 J/m², or 0% of their mean surface energy. The records give the forms so found, but a film with no such start may have missed as much."], "members": [{"member": "HfO2", "note": "A film that we count as having left this phase is 0.16 J/m² lower in r²SCAN+rVV10. Any faces with which it leaves its phase are passed over, so its faces needn't be those that it has at other thicknesses.", "r²SCAN+rVV10": 966.2, "r²SCAN": 831.4, "PBEsol": 812.6, "LDA": 963.9, "one-shot HSE06": 738.9, "HSE06": 736.9}, {"member": "ZrO2", "note": "A film that we count as having left this phase is 0.32 J/m² lower in r²SCAN+rVV10. ZrO2's free Pbcn crystal isn't quite a minimum in r²SCAN+rVV10. Any faces with which it leaves its phase are passed over, so its faces needn't be those that it has at other thicknesses.", "r²SCAN+rVV10": 979.9, "r²SCAN": 854.8, "PBEsol": 842.2, "LDA": 999.4, "one-shot HSE06": 794.0, "HSE06": 796.0}, {"member": "Hf0.5Zr0.5O2", "note": "A film that we count as having left this phase is 0.16 J/m² lower in r²SCAN+rVV10. Any faces with which it leaves its phase are passed over, so its faces needn't be those that it has at other thicknesses.", "r²SCAN+rVV10": 934.6, "r²SCAN": 806.0, "PBEsol": 792.9, "LDA": 942.5, "one-shot HSE06": 725.1, "HSE06": 725.6}], "agreement": {"margin": 3.0, "all methods": {"on_each_member's_sign": {"agree": 3, "disagree": 0}, "on_each_pair's_order": {"agree": 3, "disagree": 0}}, "r²SCAN against r²SCAN+rVV10": {"on_each_member's_sign": {"agree": 3, "disagree": 0}, "on_each_pair's_order": {"agree": 3, "disagree": 0}, "mean_difference": -130.0, "mean_absolute_difference_as_percent_of_the_mean_size": 13.5, "mean_absolute_difference_in_changes_between_members_as_percent_of_their_mean_size": 21.4}, "PBEsol against r²SCAN+rVV10": {"on_each_member's_sign": {"agree": 3, "disagree": 0}, "on_each_pair's_order": {"agree": 3, "disagree": 0}, "mean_difference": -144.0, "mean_absolute_difference_as_percent_of_the_mean_size": 15.0, "mean_absolute_difference_in_changes_between_members_as_percent_of_their_mean_size": 35.1}, "LDA against r²SCAN+rVV10": {"on_each_member's_sign": {"agree": 3, "disagree": 0}, "on_each_pair's_order": {"agree": 3, "disagree": 0}, "mean_difference": 8.37, "mean_absolute_difference_as_percent_of_the_mean_size": 1.0, "mean_absolute_difference_in_changes_between_members_as_percent_of_their_mean_size": 48.1}, "one-shot HSE06 against r²SCAN+rVV10": {"on_each_member's_sign": {"agree": 3, "disagree": 0}, "on_each_pair's_order": {"agree": 3, "disagree": 0}, "mean_difference": -208.0, "mean_absolute_difference_as_percent_of_the_mean_size": 21.6, "mean_absolute_difference_in_changes_between_members_as_percent_of_their_mean_size": 91.4}, "HSE06 against r²SCAN+rVV10": {"on_each_member's_sign": {"agree": 3, "disagree": 0}, "on_each_pair's_order": {"agree": 3, "disagree": 0}, "mean_difference": -207.0, "mean_absolute_difference_as_percent_of_the_mean_size": 21.6, "mean_absolute_difference_in_changes_between_members_as_percent_of_their_mean_size": 100.2}}}, {"quantity": "the film's gap, in eV", "methods_and_checks": ["Single points, in VASP unless another code is named, on r²SCAN+rVV10 structures that the learned potential PET-MAD searched, at 0 K with static nuclei. One-shot HSE06 is HSE06's energy and levels on r²SCAN+rVV10's orbitals, without self-consistency. The crystals' ionisation energies in HSE06, one-shot or self-consistent, against 9 from photoemission on oxides and GaN: 7% off on average (our mark is 10%), and 3 are too large in size; the changes between them are 71% off (mark 50%), and 24 of 27 go the right way. This missed our marks. A search with twice the effort, from another seed, found a lower form, by over 0.02 J/m², in 0 of 40 bare films that keep their phase. The largest gain was 0.00 J/m², or 0% of their mean surface energy. The records give the forms so found, but a film with no such start may have missed as much. One-shot gaps are wider than self-consistent ones by 10% in TiO2, 32% in CeO2, and within 5% of them in our other compounds that had both."], "members": [{"member": "HfO2", "note": "A film that we count as having left this phase is 0.16 J/m² lower in r²SCAN+rVV10. Any faces with which it leaves its phase are passed over, so its faces needn't be those that it has at other thicknesses.", "r²SCAN+rVV10": 4.56, "one-shot HSE06": 5.66, "HSE06": 5.52}, {"member": "ZrO2", "note": "A film that we count as having left this phase is 0.32 J/m² lower in r²SCAN+rVV10. ZrO2's free Pbcn crystal isn't quite a minimum in r²SCAN+rVV10. Any faces with which it leaves its phase are passed over, so its faces needn't be those that it has at other thicknesses.", "r²SCAN+rVV10": 3.89, "one-shot HSE06": 5.09, "HSE06": 4.95}, {"member": "Hf0.5Zr0.5O2", "note": "A film that we count as having left this phase is 0.16 J/m² lower in r²SCAN+rVV10. Any faces with which it leaves its phase are passed over, so its faces needn't be those that it has at other thicknesses.", "r²SCAN+rVV10": 4.32, "one-shot HSE06": 5.53, "HSE06": 5.38}], "agreement": {"margin": 0.05, "all methods": {"on_each_member's_sign": {"agree": 3, "disagree": 0}, "on_each_pair's_order": {"agree": 3, "disagree": 0}}, "one-shot HSE06 against r²SCAN+rVV10": {"on_each_member's_sign": {"agree": 3, "disagree": 0}, "on_each_pair's_order": {"agree": 3, "disagree": 0}, "mean_difference": 1.17, "mean_absolute_difference_as_percent_of_the_mean_size": 27.5, "mean_absolute_difference_in_changes_between_members_as_percent_of_their_mean_size": 16.4}, "HSE06 against r²SCAN+rVV10": {"on_each_member's_sign": {"agree": 3, "disagree": 0}, "on_each_pair's_order": {"agree": 3, "disagree": 0}, "mean_difference": 1.03, "mean_absolute_difference_as_percent_of_the_mean_size": 24.1, "mean_absolute_difference_in_changes_between_members_as_percent_of_their_mean_size": 14.9}}}, {"quantity": "the crystal's ionisation energy through the film's faces, as their mean, in eV", "methods_and_checks": ["Single points, in VASP unless another code is named, on r²SCAN+rVV10 structures that the learned potential PET-MAD searched, at 0 K with static nuclei. One-shot HSE06 is HSE06's energy and levels on r²SCAN+rVV10's orbitals, without self-consistency. The crystals' ionisation energies in HSE06, one-shot or self-consistent, against 9 from photoemission on oxides and GaN: 7% off on average (our mark is 10%), and 3 are too large in size; the changes between them are 71% off (mark 50%), and 24 of 27 go the right way. This missed our marks. A search with twice the effort, from another seed, found a lower form, by over 0.02 J/m², in 0 of 40 bare films that keep their phase. The largest gain was 0.00 J/m², or 0% of their mean surface energy. The records give the forms so found, but a film with no such start may have missed as much. One-shot gaps are wider than self-consistent ones by 10% in TiO2, 32% in CeO2, and within 5% of them in our other compounds that had both."], "members": [{"member": "HfO2", "note": "A film that we count as having left this phase is 0.16 J/m² lower in r²SCAN+rVV10. Any faces with which it leaves its phase are passed over, so its faces needn't be those that it has at other thicknesses.", "r²SCAN+rVV10": 7.85, "one-shot HSE06": 8.58, "HSE06": 8.57}, {"member": "ZrO2", "note": "A film that we count as having left this phase is 0.32 J/m² lower in r²SCAN+rVV10. ZrO2's free Pbcn crystal isn't quite a minimum in r²SCAN+rVV10. Any faces with which it leaves its phase are passed over, so its faces needn't be those that it has at other thicknesses.", "r²SCAN+rVV10": 7.44, "one-shot HSE06": 8.2, "HSE06": 8.19}, {"member": "Hf0.5Zr0.5O2", "note": "A film that we count as having left this phase is 0.16 J/m² lower in r²SCAN+rVV10. Any faces with which it leaves its phase are passed over, so its faces needn't be those that it has at other thicknesses.", "r²SCAN+rVV10": 7.72, "one-shot HSE06": 8.47, "HSE06": 8.46}], "agreement": {"margin": 0.05, "all methods": {"on_each_member's_sign": {"agree": 3, "disagree": 0}, "on_each_pair's_order": {"agree": 3, "disagree": 0}}, "one-shot HSE06 against r²SCAN+rVV10": {"on_each_member's_sign": {"agree": 3, "disagree": 0}, "on_each_pair's_order": {"agree": 3, "disagree": 0}, "mean_difference": 0.747, "mean_absolute_difference_as_percent_of_the_mean_size": 9.7, "mean_absolute_difference_in_changes_between_members_as_percent_of_their_mean_size": 7.3}, "HSE06 against r²SCAN+rVV10": {"on_each_member's_sign": {"agree": 3, "disagree": 0}, "on_each_pair's_order": {"agree": 3, "disagree": 0}, "mean_difference": 0.737, "mean_absolute_difference_as_percent_of_the_mean_size": 9.6, "mean_absolute_difference_in_changes_between_members_as_percent_of_their_mean_size": 7.3}}}, {"quantity": "the mean surface stress, in N/m", "methods_and_checks": ["Single points, in VASP unless another code is named, on r²SCAN+rVV10 structures that the learned potential PET-MAD searched, at 0 K with static nuclei. One-shot HSE06 is HSE06's energy and levels on r²SCAN+rVV10's orbitals, without self-consistency. It hasn't been checked against measurements. A search with twice the effort, from another seed, found a lower form, by over 0.02 J/m², in 0 of 40 bare films that keep their phase. The largest gain was 0.00 J/m², or 0% of their mean surface energy. The records give the forms so found, but a film with no such start may have missed as much."], "members": [{"member": "HfO2", "note": "A film that we count as having left this phase is 0.16 J/m² lower in r²SCAN+rVV10. Any faces with which it leaves its phase are passed over, so its faces needn't be those that it has at other thicknesses.", "r²SCAN+rVV10": 1.59}, {"member": "ZrO2", "note": "A film that we count as having left this phase is 0.32 J/m² lower in r²SCAN+rVV10. ZrO2's free Pbcn crystal isn't quite a minimum in r²SCAN+rVV10. Any faces with which it leaves its phase are passed over, so its faces needn't be those that it has at other thicknesses.", "r²SCAN+rVV10": 3.53}, {"member": "Hf0.5Zr0.5O2", "note": "A film that we count as having left this phase is 0.16 J/m² lower in r²SCAN+rVV10. Any faces with which it leaves its phase are passed over, so its faces needn't be those that it has at other thicknesses.", "r²SCAN+rVV10": 1.64}]}]}